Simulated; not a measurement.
{"fragment": "SiHCl3", "formula": "SiHCl3", "covered_by": "N*, 16 in the cell, or 11.8 a nm²", "face": "Mo₃Si(110)", "about": "Part of a network of reactions for the thermal atomic layer deposition of Mo3Si on itself. The slab was cut from the crystal at rev-vdW-DF2's lattice (a = 4.891 Å), and is 6.7 Å thick, with its lowest 44% of atoms held and Si outermost. In rev-vdW-DF2 it had the lowest surface energy of 15 endings of 5 low-index faces that aren't polar, each in its smallest cell, at chemical potentials midway between those of the film's equilibria with its two neighbouring solids. In rev-vdW-DF2's tests of this slab with Cl, CO and an adatom, a finer k-mesh than the energies' moved an energy of adsorption by up to 0.008 eV (0.5%), a wider cell (where the site was the same) by 0.005 eV (0.3%), and more held layers by 0.05 eV (3.1%), where the percentages are of those energies' mean size.", "method": "Plane-wave PAW DFT in our DFT code. rev-vdW-DF2 made the structures and vibrations, from starts that learned potentials proposed, and r²SCAN+rVV10, optB88-vdW and RPBE are single points on those structures. optB88-vdW is close kin to rev-vdW-DF2, so their agreement shows little. RPBE has no dispersion, so it binds large fragments too weakly, to the slab and to each other. A star marks what is adsorbed. Energies are electronic, with no zero-point energy unless they say so. PET-MAD ran with D3 dispersion. The slab is Mo48Si24, with its lowest 32 atoms held, in a cell of 1.35 nm² by 25 Å, with a dipole correction. Its k-mesh is 2×2 shifted for structures and 3×3 shifted for energies, which are extrapolated from a Gaussian smearing of 0.2 eV. Each energy had a search for lower electronic states. rev-vdW-DF2's also tested for a magnet, and the other methods have spin only where it found one. In a bond or a structure the slab's atoms are marked (s) and the layer's (l), and z is from the slab's highest atom under the layer alone. Atoms count as bonded within 1.22 times the sum of their covalent radii plus 0.1 Å, and hollows of different stacking aren't told apart. Wavenumbers are with the slab held still, so by the reduced mass the stretch of a bond to one of its atoms is too low, by up to about half where that atom is much the lighter. The layer is held still too, so the stretch of a heavy atom's bond to one of its light atoms can be several times too low. The layer's copies are spectators, and whatever the equation names is added to them. Every structure has that same count, which stay whole on the slab but are arranged anew, and its energy is taken against the layer alone, as its own search arranged it, which needn't be the lowest way. What is added can squeeze the spectators into the rest of a small cell, which can cost more than on a wide face at this coverage. Only a metal atom that is added, bare or in a complex, may bond to spectators, and not if one of its ligands is their like. Any other bond to one counts as another species, and so as another step. Whether such a layer would form, or last at a process's temperature, isn't tested here.", "the_layer_alone_in_rev-vdW-DF2": {"copies_by_their_bonds": {"N to 2 Mo and 2 Si": 7, "N to 2 Mo and 1 Si": 3, "N to 4 Mo": 2, "N to 1 Mo and 1 Si": 2, "N to 3 Mo and 1 Si": 2}, "copies_under_a_slab_atom": 1, "it_rebuilds_the_face": "It moves atoms of the slab by up to about 1.5 Å."}, "known_errors": ["Against 9 binding energies of H, O and small molecules on Ru, Rh and Ir, derived from measurements, the mean absolute error was 0.33 eV (29% of the mean size) in rev-vdW-DF2, 0.49 (43%) in r²SCAN+rVV10, 0.33 (29%) in optB88-vdW and 0.29 (25%) in RPBE. In rev-vdW-DF2, all of them were too strong. RPBE's error is mostly that of NH₃ and two alkanes, which it binds too weakly or not at all. In rev-vdW-DF2, 7 differences between them of over 0.2 eV (0.61 on average) were 25% off, and 100% had the right sign. So rev-vdW-DF2 missed our pass mark (0.2 eV and 25%, with differences under 50% off and 85% right in sign). Trends between faces are barely tested. No measured case had a halogen, a precursor or a large ligand, or was on Mo or a compound.", "That check is of clean faces. Among spectators only two values were checked, water's binding among O on Ru and CO's barrier to burning among O on Rh (with 0.44 of a layer, against the measured 0.5), and the mean absolute error was 0.18 eV (20% of the mean size) in rev-vdW-DF2, 0.33 (37%) in r²SCAN+rVV10, 0.18 (21%) in optB88-vdW and 0.27 (30%) in RPBE. These are too few for a pass.", "A lower arrangement may exist. A fragment that is no step's reactant has seldom had such a start.", "Of 161 random states and tops on covered faces, a search twice as long from another seed found one lower by over 0.1 eV for 29 (18%), by 1.12 eV at most, and only a higher one for 25. It found one for 1 of the 2 that had none.", "In 14 random cases with no spin in the narrower cells, VASP's r²SCAN+rVV10 gave the saddles' heights over their two ends within 0.008 eV of this program's on average (1.0% of their mean size), and 0.04 eV at worst."], "search": "The learned potential PET-MAD relaxed 112 starts, and then 64 changes to the lowest. The starts brought the free molecule down onto the layer or into a hole in it, or took its poses from the clean face, so a lower form may lie behind a barrier. Some were set aside, as two spectators came within bonding distance (16 starts); one of the slab's atoms left its site (4 starts); it broke up (3 starts); it bonded to a spectator (2 starts). Another learned potential relaxed the lowest again. DFT relaxed 6 of the proposed structures.", "reaction": "SiHCl3(g) → SiHCl3*", "its_energy_eV": {"covered": {"rev-vdW-DF2": -0.47, "r²SCAN+rVV10": -0.54, "optB88-vdW": -0.61, "RPBE": 0.26, "range": "0.87 eV, 185% of their mean size (0.14 eV without RPBE)", "signs": "differ, but only by RPBE's"}, "clean": {"rev-vdW-DF2": -0.49, "r²SCAN+rVV10": -0.52, "optB88-vdW": -0.56, "RPBE": 0.21}}, "rise_from_the_clean_face_eV": {"rev-vdW-DF2": 0.01, "r²SCAN+rVV10": -0.02, "optB88-vdW": -0.05, "RPBE": 0.05, "range": "0.10 eV, of values near zero (0.06 eV without RPBE)", "signs": "differ, but only by RPBE's"}, "in_rev-vdW-DF2": {"bonded": "it lies clear of the slab", "bonded_on_the_clean_face": "H to 1 Mo", "bonds_to_the_slab_Å": "none, and the nearest contact is 3.51 Å", "own_bonds_Å": {"Cl1–Si2": 2.05, "Si2–H3": 1.48, "Si2–Cl4": 2.06, "Si2–Cl5": 2.04}, "bader_charge_e": -0.01, "bader_charges_e": {"Cl1": -0.73, "Si2": 2.8, "H3": -0.61, "Cl4": -0.73, "Cl5": -0.73}, "work_function_eV": {"the_layer_alone": 4.89, "with_it": 4.54}, "wavenumbers_cm-1": "7 16 27 45 53 56 163 165 234 464 552 569 763 768 2238", "to_the_nearest_spectators_Å": ["Cl5–N(l) 3.47", "Cl1–N(l) 3.53", "Cl5–N(l) 3.71"], "structure_Å": "Cl1 0.00 0.00 2.59; Si2 1.94 -0.04 3.24; H3 1.97 0.05 4.71; Cl4 2.94 1.58 2.47; Cl5 2.83 -1.77 2.62; N(l) 4.33 -0.70 -0.32; N(l) -0.13 -0.13 -0.94; N(l) 1.83 -3.17 -0.67"}, "notes": ["SiHCl3* is bound differently on the clean face (H to 1 Mo), so the two faces' values are of unlike states."], "notes_on_the_results": {"doubts": ["SiHCl3*, with the layer, moves an atom of the slab by about 1.57 Å, so it doesn't simply lie on the face as that was cut."]}, "run_times": ["a search for a fragment's layers with the learned potential PET-MAD (100 atoms): 3,204 s on 16 vCPUs (AMD EPYC).", "anneals by molecular dynamics, and relaxations with a learned potential, and not DFT (88 atoms): 120 s on one shared H100.", "relaxations with a learned potential, and not DFT, 2 runs (88 to 93 atoms): 2 to 4 s each on one shared H100.", "rev-vdW-DF2 relaxation of a slab in our DFT code, 11 runs (88 to 93 atoms): 58 to 749 s each on 16 vCPUs (AMD EPYC, Intel Xeon).", "rev-vdW-DF2 single point on a slab in our DFT code, with a search for lower electronic states, 6 runs (88 to 93 atoms): 56 to 1,057 s each on 16 vCPUs (AMD EPYC, Intel Xeon).", "a search for a fragment's poses with the learned potential PET-MAD (77 atoms): 608 s on 16 vCPUs (AMD EPYC).", "a search for a fragment's poses among spectators with the learned potential PET-MAD (93 atoms): 820 s on 16 vCPUs (AMD EPYC).", "r²SCAN+rVV10 single point on a slab in our DFT code, with a search for lower electronic states, 3 runs (88 to 93 atoms): 179 to 415 s each on 16 vCPUs (AMD EPYC, Intel Xeon).", "optB88-vdW single point on a slab in our DFT code, with a search for lower electronic states, 3 runs (88 to 93 atoms): 63 to 202 s each on 16 vCPUs (AMD EPYC, Intel Xeon).", "RPBE single point on a slab in our DFT code, with a search for lower electronic states, 3 runs (88 to 93 atoms): 40 to 90 s each on 16 vCPUs (AMD EPYC, Intel Xeon).", "rev-vdW-DF2 force constants of an adsorbate by finite differences in our DFT code (93 atoms): 519 s on 16 vCPUs (AMD EPYC)."]}